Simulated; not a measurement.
{"formula": "Fe2SnBr8", "space_group": "C2/m", "property": "effective masses", "method": {"name": "r²SCAN+U+rVV10 without spin–orbit coupling or phonons, as the bare bands' conductivity masses, averaged over each edge's carriers at 300 K", "program": "The DFT code and BoltzTraP2 26.3.1"}, "notes": ["A carrier's mass is the harmonic mean over directions.", "The distance to the next band is the least at one k-point, among the states within 0.1 eV of the edge.", "The moments are held in their order, which a real crystal may have lost at 300 K. Another order, even of nearly the same energy, can halve or double a heavy mass.", "Values are capped at 50 mₑ. A heavier mass is only rough, and the interpolation's noise can make it far too light.", "These masses can depend strongly on the U, and with the same U two codes differed by a quarter in one of our tests. Real carriers in such a crystal may hop as small polarons, which are left out.", "Coordinates of k are in the reciprocal axes of the conventional cell.", "The remaining notes are on the crystal's structure and ground state.", "In our tests on five chlorides and bromides, the gap in r²SCAN with a U was up to 1.5 eV too narrow.", "r²SCAN+U+rVV10 can choose the wrong magnetic order, or give one to a crystal that really has none."], "caution": "Some of these results are doubtful; see the notes after them.", "values": {"electron_mass_mₑ": 11, "electron_masses_by_direction_mₑ": {"along c": 4.1, "along b": 37, "normal to the bc plane": "over 50"}, "electron_density_of_states_mass_mₑ": 11, "effective_density_of_conduction_states_at_300_K_per_cm3": 9.2e+20, "conduction_bottom_at": "zone-boundary point k = (1, 0, 0)", "distance_to_the_next_conduction_band_of_its_spin_eV": 0.14, "hole_mass_mₑ": 2.3, "hole_masses_by_direction_mₑ": {"at 18° from a": 1.1, "at 18° from the normal to the ab plane": 4.5, "along b": 5.3}, "hole_density_of_states_mass_mₑ": 3.0, "effective_density_of_valence_states_at_300_K_per_cm3": 1.3e+20, "valence_top_at": "zone-boundary point k = (1, 0, 0)", "distance_to_the_next_valence_band_of_its_spin_eV": 0.71}, "structure": {"cell": {"a": 13.889, "b": 7.886, "c": 6.655, "beta": 96.85}, "sites": [["Fe", "4i", 0.185, 0, 0.6314], ["Sn", "2a", 0, 0, 0], ["Br", "4i", 0.182, 0, 0.2743], ["Br", "4i", 0.3458, 0, 0.7662], ["Br", "8j", 0.0961, 0.2342, 0.7418]], "relaxed_in": "r²SCAN+U+rVV10 (U = 2.5 eV on Fe)", "starting_structure": "a calculated one, made by putting other elements into a structure from the Materials Project or the Crystallography Open Database and relaxing it with the learned potential PET-OMat"}, "ground_state": {"method": "r²SCAN+U+rVV10", "program": "dft", "energy_above_hull_meV_per_atom": 137, "magnetic_order": "antiferromagnetic"}, "notes_on_the_results": {"notes": ["Electrons, whose edge lies at the zone-boundary point k = (1, 0, 0): 4.09 mₑ along c, 36.7 along b and 130 normal to the bc plane, with a harmonic mean of 10.8. Their density-of-states mass, with all bands and valleys, is 11.0 mₑ. At the edge's own wavevector, the next band of its spin lies 0.26 eV higher. Among the states within 0.1 eV of the edge, that vertical distance falls to about 0.14 eV."], "on_the_method": {"known_error": "We have no test on magnets or on bands as narrow as its electrons', whose masses depend strongly on the functional and the U, and whose real carriers often hop as small polarons."}}, "run_times": {"this_property": ["r²SCAN+U+rVV10 single point with band energies, 5 runs (11 atoms, 120 k-points, spin-polarised): from 16 s (bands at 48 k-points) to 2.1 min (bands at 320 k-points) on 16 vCPUs, summing to 5.1 min.", "BoltzTraP2, band interpolation and Boltzmann transport (11 atoms, 12 bands, 495 irreducible k-points): 9 s on 4 vCPUs (AMD EPYC).", "Together these used 82 vCPU-minutes."]}}